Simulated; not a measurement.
{"formula": "Mg3Si6P8", "space_group": "P4_332", "property": "point defect", "of": {"defect": "Ge on P's site", "site": ["P", "8c", 0.3537, 0.3537, 0.3537]}, "method": {"name": "r²SCAN supercell at one k-point, searched from several starting structures in PBEsol, corrected for its size, and set against HSE06's band edges", "program": "VASP 6.6.1, with our DFT code for the band edges and the permittivity, and pydefect 0.10.1 for the correction", "known_error": "Twenty-four acceptors' levels were 0.26 eV from measured ones on average, and mostly too deep; formation energies were 0.5 eV off for Schottky and Frenkel pairs, nearly all in halides, and a like calculation of neutral oxygen vacancies was 0.8 eV off."}, "notes": ["The remaining notes are on the crystal's structure and ground state.", "The gap in r²SCAN is typically 20 to 30% too narrow, by our tests."], "caution": "Some of these results are doubtful; see the notes after them.", "values": {"host_band_gap_eV": 2.69, "stable_charges": [1, 0, -1], "transition_levels": [{"charges": "+1/0", "above_valence_band_eV": 0.18, "below_conduction_band_eV": 2.51}, {"charges": "0/-1", "above_valence_band_eV": 0.68, "below_conduction_band_eV": 2.01}], "formation_energy_with_fermi_level_at_valence_band_top_eV": {"+1": 1.4, "0": 1.58, "-1": 2.26}, "formation_energy_with_fermi_level_in_mid_gap_eV": 0.91, "growth_for_these_energies": {"favours_the_defect": "most", "chemical_potentials_from_elements_at_0_K_eV": {"Ge": 0.0, "P": -0.36}, "in_equilibrium_with": ["the phases into which the crystal would decompose, in its place", "elemental Ge", "elemental Si", "solid SiP from the Materials Project"]}, "unpaired_electrons": {"+1": 0, "0": 1, "-1": 0}, "capture_of_a_carrier": {"charge_before": 0, "captures": "electron", "zero_phonon_line_eV": 2.01, "relaxation_energy_eV": 0.4, "mean_phonon_energy_meV": 33, "huang_rhys_factor": 12.0, "classical_barrier_to_nonradiative_capture_eV": 1.64, "emission_peak_if_radiative_eV": 1.61, "emission_width_at_300_K_eV": 0.36}}, "structure": {"cell": {"a": 11.287}, "sites": [["Mg", "4a", 0.125, 0.125, 0.125], ["Mg", "8c", 0.4888, 0.4888, 0.4888], ["Si", "24e", 0.049, 0.3198, 0.4205], ["P", "8c", 0.3537, 0.3537, 0.3537], ["P", "24e", 0.1117, 0.1374, 0.3757]], "relaxed_in": "r²SCAN", "starting_structure": "a calculated one from the Open Quantum Materials Database"}, "ground_state": {"method": "r²SCAN", "program": "our DFT code", "energy_above_hull_meV_per_atom": 8, "magnetic_order": "none"}, "notes_on_the_results": {"notes": ["Charges from +1 to −1 were calculated, in a supercell of 68 atoms whose images lie 11.3 Å apart. There, at one mean-value k-point, away from Γ, VASP relaxed eleven defect structures with PBEsol, and then, with r²SCAN, the best at each charge that the defect held. A relaxation stops, often at its first step in the second functional, once it is predicted to gain under 4 meV more in the first or 8 meV in the second, and that gain is counted. One that runs out of steps may have up to 50 meV left. The size correction (after Kumagai and Oba) uses a static permittivity of 10.9. Of two sites it is on the one that is lowest at a charge of −1, by 0.64 eV in PBEsol. Its other charges were started only there, and on another site its levels may differ.", "Aligned by the mean electrostatic potential, HSE06's valence-band top lies 0.32 eV below r²SCAN's, and its conduction-band bottom 0.13 eV above r²SCAN's, whose gap is 2.24 eV with the supercell's settings. Unless it is said below, a deep level stays put while those edges move, so its depth changes by that edge's shift.", "At a charge of −1, it has 3 Si at 2.42 Å and 1 Mg at 2.62 Å, where P had 3 Si at 2.32 Å and 1 Mg at 2.64 Å. At a charge of 0, with one unpaired electron and 51% of the atoms' spin on one Ge, it has 3 Si at 2.43 Å and 1 Mg at 2.86 Å, where P had 3 Si at 2.32 Å and 1 Mg at 2.64 Å. At a charge of +1, it has 3 Si at 2.41 Å, where P had 3 Si at 2.32 Å and 1 Mg at 2.64 Å (of which 1 Mg is now 3.57 Å away), and lies 0.3 Å off the site.", "These energies put the crystal 8 meV per atom above its competing phases of other formulas, which is within the functional's error, so it is taken as level with them, which narrows the chemical potentials' range or fixes them.", "At a charge of 0 the defect can capture an electron from the conduction-band bottom, which frees 2.01 eV. The atoms then move, by 2.2 amu^½ Å in mass-weighted distance, and give 0.40 eV to phonons, so the emission peaks at 1.61 eV. Of that relaxation, 0.05 eV is the correction for the cell's size, mostly for the ions' polarisation beyond it. The motion and its forces are only those within the cell. By the forces that set off that motion, the phonons' mean energy is 33 meV, and so the Huang–Rhys factor is 12. That makes the band 0.27 eV wide at half its height in the cold, and 0.36 eV at 300 K. The two states' parabolas cross 1.6 eV up, which is the classical barrier to capture without light. Any error in HSE06's gap passes into these energies. Stiff modes rule the phonons' mean energy, so the Huang–Rhys factor is a lower bound. In our tests in GaN, this method's emission peaks were 0.15 to 0.9 eV too low.", "With the Fermi level less than 0.43 eV below the conduction-band bottom its energy is below zero, so it would form until it had pushed the Fermi level back.", "The level (+1/0) lies inside r²SCAN's own valence band, and would leave the gap if it moved with that edge to HSE06's. Only the nearest neighbours are listed, so longer bonds may be left out. HSE06 often makes so wide a gap too narrow, by a few tenths of an eV or, in the widest, by over 2 eV, so levels may lie further from one edge or both than is given, and one just inside the true gap may be missed. The edges' error also passes into the formation energies of charged states, and of those with a shallow or localised carrier."]}, "run_times": {"this_property": ["Our DFT code, r²SCAN single point (68 atoms, 2×2×2 k-mesh): 41 s on 4 vCPUs (Intel Xeon).", "Our DFT code, HSE06 single point with band energies (68 atoms, 4 k-points, bands at 3 k-points): 6.2 min on 32 vCPUs (Intel Xeon).", "Our DFT code, r²SCAN single point with band energies (68 atoms, 3×3×3 k-mesh, bands at 4 k-points): 40 s on 16 vCPUs (Intel Xeon).", "Our DFT code, r²SCAN DFPT Γ-point phonons, permittivity and Born charges with their ground state (68 atoms, 3×3×3 k-mesh, further k-points of its own for the field's response): 6.9 min on 16 vCPUs (Intel Xeon).", "pydefect, finite-size charge corrections, 12 runs: 2 to 4 s each on 4 vCPUs, summing to 29 s.", "Its runs, timed or not, include those on the perfect crystal, and any on an element, but not those behind its hull of competing phases."]}}